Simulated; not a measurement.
{"formula": "Ca2Rh2Si", "space_group": "C2/c", "property": "plasma frequency and Fermi velocity", "method": {"name": "r²SCAN", "program": "The DFT code and BoltzTraP2 26.3.1", "known_error": "In our tests on 28 metals, its plasma frequencies missed the measured ones by 13% in the median and were mostly too high, most of all in the magnets Fe and FeSn, at 1.7 and 2.6 times the measured."}, "notes": ["BoltzTraP2 interpolated the bands from 6656 irreducible k-points. The sums over the Fermi surface are at 300 K, without spin–orbit coupling. The plasma frequency is Drude's, unscreened. All electrons are taken to have one mean free path λ, which isn't calculated. Correlations that make electrons heavier are left out."], "values": {"plasma_frequency_eV": 2.79, "rms_fermi_velocity_1e5_m_per_s": 3.38, "resistivity_times_mean_free_path_1e-16_ohm_m2": 23.6, "lowest_plasma_frequency_eV": 1.71, "highest_plasma_frequency_eV": 3.78, "resistivity_times_mean_free_path_along_best_axis_1e-16_ohm_m2": 13.9, "resistivity_times_mean_free_path_along_worst_axis_1e-16_ohm_m2": 53.7}, "structure": {"cell": {"a": 9.974, "b": 5.708, "c": 7.2, "beta": 101.22}, "sites": [["Ca", "8f", 0.1465, 0.1283, 0.1421], ["Rh", "8f", 0.127, 0.3681, 0.5096], ["Si", "4e", 0, 0.5781, 0.25]], "relaxed_in": "r²SCAN", "starting_structure": "a calculated one from the Alexandria database"}, "ground_state": {"method": "r²SCAN", "program": "dft", "energy_above_hull_meV_per_atom": 0, "magnetic_order": "none"}, "notes_on_the_results": {"notes": ["The plasma frequency is 3.78 eV at 22° from c, 2.47 at 7° from [101] and 1.71 along b, with a root mean square of 2.79. On their own k-mesh, these sums have 0.52 states per eV and atom at the Fermi level.", "The resistivity times λ is 13.9 × 10⁻¹⁶ Ω m² at 22° from c, 27.3 at 7° from [101] and 53.7 along b, with a harmonic mean of 23.6."]}, "run_times": {"this_property": ["r²SCAN single point with band energies, 14 runs (10 atoms, 245 k-points): from 10 s (bands at 114 k-points) to 37 s (bands at 1,331 k-points) on 16 vCPUs (AMD EPYC), summing to 5.0 min.", "BoltzTraP2, band interpolation and Boltzmann transport, 4 runs (10 atoms, 5 bands): from 4 s (114 irreducible k-points) to 30 s (2,220 irreducible k-points) on 4 vCPUs (AMD EPYC), summing to 45 s.", "BoltzTraP2, band interpolation and Boltzmann transport (10 atoms, 5 bands, 6,656 irreducible k-points): 1.9 min on 32 vCPUs (AMD EPYC).", "Together these used 2.4 vCPU-hours."]}}